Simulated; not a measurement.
{"formula": "Ca4Au3Ga", "space_group": "Pmm2", "property": "Mössbauer parameters", "of": {"nucleus": "197Au"}, "method": {"name": "r²SCAN", "program": "dft", "known_error": "Those of linear gold(I) were 11 to 38% too small, and those of square-planar gold(III) up to 1.9 mm/s off, most of all where the measured one is near zero."}, "notes": ["Spin–orbit coupling is left out, which can move the gradients at and beside Au. In our tests it moved some heavy elements' by next to nothing, and Bi's in Bi₂Se₃ by over half.", "Where the asymmetry is near 1, the signs and Vzz's axis say little.", "The line was fitted to shifts from −1.47 to +2.45 mm/s, so one outside that range may be further off."], "values": {"sites": {"Au1": {"isomer_shift_mm_per_s": null, "quadrupole_splitting_mm_per_s": 1.55, "Vzz_1e21_V_per_m2": 14.0, "asymmetry": 0.5, "Vzz_axis": "along a"}, "Au2": {"isomer_shift_mm_per_s": null, "quadrupole_splitting_mm_per_s": 1.42, "Vzz_1e21_V_per_m2": 12.8, "asymmetry": 0.5, "Vzz_axis": "along a"}, "Au3": {"isomer_shift_mm_per_s": null, "quadrupole_splitting_mm_per_s": 3.17, "Vzz_1e21_V_per_m2": 26.9, "asymmetry": 0.85, "Vzz_axis": "along a"}}}, "structure": {"cell": {"a": 4.009, "b": 4.552, "c": 11.12}, "sites": [["Ca", "1a", 0, 0, 0], ["Ca", "1b", 0, 0.5, 0.2868], ["Ca", "1c", 0.5, 0, 0.4991], ["Ca", "1d", 0.5, 0.5, 0.7817], ["Au", "1a", 0, 0, 0.7217], ["Au", "1b", 0, 0.5, 0.5623], ["Au", "1c", 0.5, 0, 0.2098], ["Ga", "1d", 0.5, 0.5, 0.073]], "relaxed_in": "r²SCAN", "starting_structure": "a calculated one from the Alexandria database"}, "ground_state": {"method": "r²SCAN", "program": "dft", "energy_above_hull_meV_per_atom": 25, "magnetic_order": "none"}, "notes_on_the_results": {"notes": ["The parameters are for atoms at rest. Velocities are for the γ ray of 77.3 keV. The splitting has the sign of eQVzz, for the ground level's tabulated quadrupole moment Q of +547 mb (Stone, IAEA, INDC(NDS)-0833, 2021). A site's number counts its element's sites in the structure's order.", "At Au1 the isomer shift comes out as +6.54 mm/s.", "At Au2 the isomer shift comes out as +6.63 mm/s.", "At Au3 the isomer shift comes out as +5.80 mm/s.", "By Löwdin's projections in the DFT code, Au1's d orbitals hold 9.72 electrons, and dxy + dx²−y² − (dxz + dyz)/2 − dz² is −0.01, with z along the axis of Vzz; Au2's d orbitals hold 9.72 electrons, and dxy + dx²−y² − (dxz + dyz)/2 − dz² is −0.01, with z along the axis of Vzz; Au3's d orbitals hold 9.65 electrons, and dxy + dx²−y² − (dxz + dyz)/2 − dz² is −0.04, with z along the axis of Vzz. These counts move charge from anions to cations, so they compare only between sites with like neighbours, and to about 0.03 electron. A positive imbalance makes Vzz more positive, but uneven p orbitals, which aren't counted, often outweigh it.", "The isomer shift is against a source in Pt, from the density at the nucleus by a straight line that is fitted to the measured shifts of 12 sites. It misses those by nearly a fifth of their range, so the shift isn't given as a value."]}, "run_times": {"this_property": ["r²SCAN single point with electric field gradients (8 atoms, 1,950 k-points): 2.1 min on 4 vCPUs (Intel Xeon).", "r²SCAN single point with electric field gradients on a coarser k-mesh as a check (8 atoms, 880 k-points): 1.9 min on 4 vCPUs (Intel Xeon).", "r²SCAN single point (8 atoms, 432 k-points): 54 s on 4 vCPUs (AMD EPYC).", "Together these used 20 vCPU-minutes."]}}